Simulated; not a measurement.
{"formula": "CaPd2", "space_group": "P6_3/mmc", "property": "Bader charges", "method": {"name": "r²SCAN, with Bader's analysis of the density", "program": "our DFT code", "known_error": "In our tests on over 100 crystals, our DFT code's and VASP's mean charges of an element differed by 0.01 e in the median, and by about 0.3 e at most, in perchlorates, where our DFT code's match a calculation with all the electrons."}, "notes": ["Sites are numbered by element in the order of the structure's list, and are given only where an element's atoms differ by 0.05 e or more.", "A Bader charge is not an oxidation state: in a salt it's usually smaller, and in an alloy it also counts how the atoms share the space.", "Our own script averages the atoms' charges, and gives any maximum of the density on a bond between two like atoms of a non-metal or metalloid to those atoms.", "Electrons between the atoms, as in an electride, count as an atom's unless the density has a maximum there."], "structure": {"cell": {"a": 5.414, "c": 8.898}, "sites": [["Ca", "4f", "1/3", "2/3", 0.0649], ["Pd", "2a", 0, 0, 0], ["Pd", "6h", 0.8315, 0.663, 0.25]], "relaxed_in": "r²SCAN", "starting_structure": "a calculated one from the Alexandria database"}, "values": {"mean_charges_e": {"Ca": 1.37, "Pd": -0.69}, "charges_of_unlike_sites_e": {"Pd1": -0.65, "Pd2": -0.7}, "mean_basin_volumes_Å3": {"Ca": 13.6, "Pd": 21.4}}, "ground_state": {"method": "r²SCAN", "program": "our DFT code", "energy_above_hull_meV_per_atom": 23, "magnetic_order": "none"}, "notes_on_the_results": {"notes": ["The remaining notes are on the crystal's structure and ground state.", "The crystal lies 23 meV per atom above another structure of this formula, one from the Materials Project in space group Fd-3m."]}, "run_times": {"this_property": ["Our DFT code, r²SCAN single point with Bader charges (12 atoms, 486 k-points): 48 s on 4 vCPUs (Intel Xeon)."]}}